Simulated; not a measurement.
{"formula": "Cs3Ce2AgSe6", "space_group": "C2/m", "property": "orbital make-up of the electronic states", "method": {"name": "r²SCAN+rVV10, with Löwdin's projections of the states", "program": "our DFT code", "known_error": "In our tests on 61 crystals, our DFT code and VASP agreed within 0.05 eV on a centre and 1 point on a share nine times in ten, but another choice of orbitals often changes a share by 10 to 60% of itself, and typically moves a centre by 0.1 eV, or by 0.3 for an early metal's d and 0.7 for a metal's p."}, "notes": ["Our DFT code projects the states on free atoms' orbitals, made orthogonal by Löwdin's method, and our own script averages over energy, so counts and shares are approximate.", "A shell's centre is the mean energy of the middle 80% of its filled states, over all its element's atoms, and its marks are the means around their 10% and 90% points. Its count includes its share of the bonds, so a formally empty shell has one too.", "Energies are from the valence-band top, and states are counted down to −12 eV, or −17 for Cs 5p, Ce 5d and Se 4p. A shell may have gaps between its marks, so its centre is a mean and needn't be a level. Weight in a distant band can pull a mark far out, and the centre too.", "The shares of the highest filled and the lowest empty state are means over any states that are degenerate with them. Those within 0.3 eV can differ, since a flatter band nearby can outweigh that state.", "The rest of the states lies in shells that aren't named, such as most elements' outer s, or in no orbital, as between the atoms. Most metals' empty p shells aren't projected on, so their neighbours' counts and shares take in part of that weight.", "The empty d shell of Cs isn't projected on, so the other atoms' shares take in part of that weight.", "The d shell of Ce is wide enough to take in part of the neighbours' states, so its weight in the filled states can be too high.", "These states are calculated without spin–orbit coupling, which would split Ce 4f, Cs 5p and Se 4p.", "The remaining notes are on the crystal's structure and ground state.", "r²SCAN leaves the 4f electron of trivalent Ce at the Fermi level, which can make an insulator a metal. A partly filled 4f shell has several states in r²SCAN, and a calculation can end in one that is up to 0.1 eV per atom above the lowest.", "r²SCAN+rVV10 puts Cu's and Ag's filled d levels too high, so such a compound's gap is typically 0.6 to 1.1 eV too narrow, and can close."], "caution": "The crystal's structure or ground state is in some doubt; see the notes after the results.", "values": {"filled_shells": {"Cs 5p": {"electrons_per_atom": 6.0, "centre_eV": -8.47, "lower_mark_eV": -9.0, "upper_mark_eV": -8.2}, "Ag 4d": {"electrons_per_atom": 9.9, "centre_eV": -2.69, "lower_mark_eV": -3.1, "upper_mark_eV": -1.2}, "Ce 5d": {"electrons_per_atom": 2.1, "centre_eV": null, "lower_mark_eV": null, "upper_mark_eV": -1.2}, "Ce 4f": {"electrons_per_atom": 1.0, "centre_eV": -0.82, "lower_mark_eV": -1.6, "upper_mark_eV": -0.1}, "Se 4p": {"electrons_per_atom": 4.7, "centre_eV": -1.58, "lower_mark_eV": -2.8, "upper_mark_eV": -0.5}}, "shares_within_0.3_eV_of_the_valence_band_top_percent": {"Se 4p": 65, "Ag 4d": 17, "Ce 4f": 11, "Ce 5d": 4, "the rest": 3}, "shares_within_0.3_eV_of_the_conduction_band_bottom_percent": {"Ce 4f": 96, "Se 4p": 2, "Ce 5d": 1, "the rest": 1}, "shares_of_the_highest_filled_state_percent": {"Se 4p": 65, "Ag 4d": 17, "Ce 4f": 13, "Ce 5d": 3, "the rest": 3}, "shares_of_the_lowest_empty_state_percent": {"Ce 4f": 100}}, "structure": {"cell": {"a": 7.346, "b": 12.81, "c": 8.616, "beta": 106.19}, "sites": [["Cs", "2a", 0, 0, 0], ["Cs", "4g", 0, 0.3431, 0], ["Ag", "2d", 0, 0.5, 0.5], ["Ce", "4h", 0, 0.1672, 0.5], ["Se", "4i", 0.2183, 0, 0.6819], ["Se", "8j", 0.2373, 0.3251, 0.6906]], "relaxed_in": "r²SCAN+rVV10", "starting_structure": "a calculated one from the Alexandria database"}, "ground_state": {"method": "r²SCAN+rVV10", "program": "our DFT code", "energy_above_hull_meV_per_atom": 77, "magnetic_order": "none"}, "notes_on_the_results": {"notes": ["Part of Ce 5d lies far down, among the s bands, which pull its lower mark down to −11.4 eV, and can pull its centre too, which comes out at −2.97 eV, so neither is given as a value.", "The highest energy at which Cs 5p holds most of the states is −8.14 eV, and the next band begins 4.80 eV above that.", "The remaining notes are on the crystal's structure and ground state.", "Its Ce comes out tetravalent, with no moment, which is doubtful in a compound without N, O, F or Cl: in our tests Ce was trivalent in all 30 such compounds that had a gap and a measured structure, though most of their formulas ask for that. So the real crystal, if it exists, may have moments on Ce, and then a narrower gap or none, whatever the method's usual error."]}, "run_times": {"this_property": ["Our DFT code, r²SCAN+rVV10 single point with density of states (12 atoms, 100 k-points, 567-point k-mesh for the density of states): 98 s on 16 vCPUs (Intel Xeon)."]}}